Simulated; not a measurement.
{"formula": "Sr3Cu2Sc2O5S2", "space_group": "I4/mmm", "property": "each d shell's own U and V, and the gap and moments with them", "method": {"name": "linear response for U and V in r²SCAN, starting from the crystal as relaxed in r²SCAN", "program": "dft", "settings": {"element": "Sc"}, "run_in": "r²SCAN+U+V", "as_run": ["The DFT code calculated U and V by linear response in r²SCAN, without spin and with no atom moved, and repeated that until they were self-consistent."], "by_quantity": ["band gap: r²SCAN with its own U and V"], "in_general": "U, the repulsion within a d shell, and V, that with the ligands' p shells, come from their occupations' response to shifted levels, self-consistently in r²SCAN, on the ground state's structure and magnetic order. A U belongs to its functional and orbitals, here the 2+ ions'. Gaps missed measured ones by 0.4 eV on average in chlorides, bromides and chalcogenides, and 1 in oxides. MnF₂'s is over 3 eV too narrow. The DFT code calculates the states, their responses and each U and V. Our own scripts take means, gaps and orbitals' shares from its outputs, and the middle of any V that it gives only as a range.", "caveats": ["U and V are calculated, but the orbitals on which they act were chosen here partly for giving gaps nearer to some measured ones, perhaps including this crystal's."]}, "notes": ["The DFT code calculated U and V by linear response in r²SCAN, without spin and with no atom moved, and repeated that until they were self-consistent.", "The d shell is full on Cu, which gets no U, since a full shell barely responds."], "structure": {"cell": {"a": 4.068, "c": 25.936}, "sites": [["Sr", "2a", 0, 0, 0], ["Sr", "4e", 0, 0, 0.1445], ["Cu", "4d", 0, 0.5, 0.25], ["Sc", "4e", 0, 0, 0.4237], ["O", "2b", 0, 0, 0.5], ["O", "8g", 0, 0.5, 0.0864], ["S", "4e", 0, 0, 0.3009]], "relaxed_in": "r²SCAN", "starting_structure": "a measured one from the Crystallography Open Database"}, "values": {"mean_U_by_linear_response_in_r²SCAN_in_eV": 4.58, "mean_V_to_the_ligands_by_linear_response_in_r²SCAN_in_eV": 1.23, "band_gap_by_r²SCAN+U+V_in_eV": 2.26, "band_gap_by_r²SCAN+U_with_its_own_U_and_no_V_in_eV": 2.26, "largest_moment_of_an_atom_by_r²SCAN+U+V_in_μB": 0}, "notes_on_the_results": {"notes": ["U: Sc 4.58 eV. V: Sc–O 1.49 eV at 1.98 Å and 1.40 eV at 2.05 Å; Sc–S 0.28 eV at 3.19 Å.", "Raising the d levels of one Sc atom drives electrons out of its shell at 0.183 per eV with the potential held, and at 0.107 once the other electrons have responded. U is roughly the difference of those two rates' reciprocals.", "Occupations of the natural d orbitals, out of 1: Sc, 1.24 electrons, 0.19, 0.16, 0.09 × 3 of each spin.", "Band gap: U and V give 2.26 eV, the same U alone gives 2.26 eV, and plain r²SCAN gives 2.26 eV.", "Within 0.3 eV of the k-mesh's band edges, the valence band is 55% Cu d and 42% S p, and the conduction band 9% S p and 88% other orbitals. Here d is counted on the 2+ ions' orbitals, and the other orbitals are all the rest, such as s bands and the other cations' empty shells."]}, "run_times": {"this_calculation": ["r²SCAN+U+V self-consistent Hubbard parameters by DFPT with ground states and bands (14 atoms, 9 k-points, 9-point q-mesh): 2.7 min on 16 vCPUs (AMD EPYC)."]}}